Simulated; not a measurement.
{"formula": "Zr3CoIr", "space_group": "C2/m", "property": "electric field gradients and quadrupole couplings", "method": {"name": "r²SCAN", "program": "dft", "known_error": "These runs use the DFT code's usual PAW data, as the ground state did."}, "notes": ["The gradients are for atoms at rest. Vzz is the tensor's principal value of largest size. A coupling is the size of eQVzz/h, for the isotope's tabulated quadrupole moment Q (Stone, IAEA, INDC(NDS)-0833, 2021). A site's number counts its element's sites in the structure's order.", "Spin–orbit coupling is left out, which can move the gradients at and beside Ir. In our tests it moved some heavy elements' by next to nothing, and Bi's in Bi₂Se₃ by over half.", "The gradients are those of the magnetic state, whose order, uneven filling of the orbitals or slight distortion can give a site a gradient or an asymmetry that the structure's symmetry forbids. Where it makes a site's atoms differ, the largest is given. An NQR line leaves out the hyperfine field of that order, which would split it.", "The remaining notes are on the crystal's structure and ground state.", "r²SCAN puts the magnetic metals Cr, Fe and Co too low in energy beside many of their compounds, so one that has been made can seem unstable, most of all where that element is among its competing phases."], "caution": "Some of these results are doubtful; see the notes after them.", "values": {"sites": {"Zr1": {"Vzz_1e21_V_per_m2": 12.4, "asymmetry": 0.42, "isotope": "91Zr", "quadrupole_coupling_size_MHz": 52.9, "highest_NQR_line_MHz": 15.4}, "Zr2": {"Vzz_1e21_V_per_m2": 3.68, "asymmetry": 0.78, "isotope": "91Zr", "quadrupole_coupling_size_MHz": 15.7, "highest_NQR_line_MHz": 4.3}, "Zr3": {"Vzz_1e21_V_per_m2": -1.59, "asymmetry": 0.07, "isotope": "91Zr", "quadrupole_coupling_size_MHz": 6.78, "highest_NQR_line_MHz": 2.03}, "Co": {"Vzz_1e21_V_per_m2": 4.65, "asymmetry": 0.25, "isotope": "59Co", "quadrupole_coupling_size_MHz": 47.3, "highest_NQR_line_MHz": 10.1}, "Ir": {"Vzz_1e21_V_per_m2": 19.5, "asymmetry": 0.33, "Vzz_axis": "at 34° to its shortest bond (to Zr)", "isotope": "191Ir", "quadrupole_coupling_size_MHz": 384, "highest_NQR_line_MHz": 195}}}, "structure": {"cell": {"a": 9.264, "b": 5.715, "c": 7.887, "beta": 115.58}, "sites": [["Zr", "4i", -0.0012, 0, 0.2175], ["Zr", "4i", 0.2971, 0, 0.6414], ["Zr", "4i", 0.3088, 0, 0.1664], ["Co", "4g", 0, 0.3088, 0], ["Ir", "4h", 0, 0.2583, 0.5]], "relaxed_in": "r²SCAN", "starting_structure": "a calculated one from the Alexandria database"}, "ground_state": {"method": "r²SCAN", "program": "dft", "energy_above_hull_meV_per_atom": 147, "magnetic_order": "ferromagnetic", "kind_of_order_is_decided_in_this_method": false}, "notes_on_the_results": {"notes": ["By Löwdin's projections in the DFT code, Ir's d orbitals hold 7.98 electrons, and dxy + dx²−y² − (dxz + dyz)/2 − dz² is −0.04, with z along the axis of Vzz. These counts move charge from anions to cations, so they compare only between sites with like neighbours, and to about 0.03 electron. A positive imbalance makes Vzz more positive, but uneven p orbitals, which aren't counted, often outweigh it.", "The gradient at Ir is less sure than the known error says.", "At Zr1, Zr2, Zr3 and Co, a coarser mesh of k-points may change the gradient by up to a quarter, or by 0.04 × 10²¹ V/m² where it is small.", "The remaining notes are on the crystal's structure and ground state.", "The magnetic order is undecided, since the lowest states are too close to rank with confidence. DFT often gives a metal weak moments that the real one lacks, so this one's may not be real."]}, "run_times": {"this_property": ["r²SCAN single point with electric field gradients (10 atoms, 2,250 k-points, spin-polarised): 6.5 min on 16 vCPUs (Intel Xeon).", "r²SCAN single point with electric field gradients on a coarser k-mesh as a check (10 atoms, 1,008 k-points, spin-polarised): 2.4 min on 16 vCPUs (Intel Xeon).", "r²SCAN single point (10 atoms, 486 k-points, spin-polarised): 90 s on 16 vCPUs (Intel Xeon).", "Together these used 2.8 vCPU-hours."]}}